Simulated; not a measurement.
{"formula": "AgCuZnSnSe4", "space_group": "I-4", "property": "phonon spectrum", "method": {"name": "harmonic phonons by finite displacements in r²SCAN+rVV10", "program": "The DFT code for the forces and phonopy 4.13 for the interpolation, with our own scripts for the force constants and sums", "known_error": "In our tests of r²SCAN on insulators without moments, the highest optical frequency at Γ, without any longitudinal shift, was typically 1.3% from the measured one (91 crystals) and the entropy at 298 K 1.2% (62), with nine in ten within about 6 and 4%, but one soft polar mode was 30% too low."}, "notes": ["The force constants are from frozen waves at 4 distinct wavevectors, on a superlattice that is at least 11 Å across.", "The band gap in r²SCAN+rVV10 is too small for Born charges, so the LO–TO splitting is left out near Γ, and the top of each band of modes may be too low. So may the highest frequency, and any gap between the bands may be too wide or not be real.", "The sums over the modes are given whether or not the crystal survives to each temperature, and leave out anharmonicity and thermal expansion.", "An instability between the calculated wavevectors could be missed, as could a weak one to a uniform strain.", "The Debye temperature is that of a Debye spectrum with the same mean frequency, and can lie far from the usual one, which rests on the sound waves.", "The dispersion's lines are in the reciprocal axes of the conventional cell, and run from Γ up to the wave that doubles the primitive cell. A point with * is interpolated, which is least sure for the lowest branches, and can make a real mode imaginary. Without the LO–TO splitting, its longitudinal modes may be too low at ζ = 0, and any interpolated point is less sure.", "Wavevectors q are in the reciprocal axes of the conventional cell.", "The values leave out spin–orbit coupling.", "The remaining notes are on the crystal's structure and ground state.", "r²SCAN+rVV10 puts Cu's and Ag's filled d levels too high, so such a compound's gap is typically 0.6 to 1.1 eV too narrow, and can close."], "caution": "Some of these results are doubtful; see the notes after them.", "values": {"has_imaginary_modes": false, "highest_frequency_cm-1": 232, "optical_frequencies_at_gamma_cm-1": [38, 38, 53, 75, 76, 76, 134, 134, 148, 166, 172, 174, 176, 176, 190, 208, 208, 219, 219, 219, 221], "frequencies_at_zone_boundary_cm-1": {"q = (1/2, 1/2, 0)": [32, 37, 38, 43, 44, 50, 66, 71, 113, 121, 131, 134, 166, 173, 174, 176, 185, 192, 208, 210, 218, 222, 223, 224], "q = (0, 0, 1)": [34, 34, 41, 50, 50, 56, 56, 63, 95, 109, 139, 139, 173, 176, 176, 176, 184, 185, 210, 210, 222, 222, 226, 232], "q = (1/2, 0, 1/2)": [36, 39, 43, 55, 58, 63, 72, 74, 100, 111, 131, 135, 166, 170, 175, 177, 183, 186, 212, 213, 215, 218, 227, 232]}, "dispersion_cm-1": {"(ζ, 0, 0)": {"ζ = 0": [0, 0, 0, 38, 38, 53, 75, 76, 76, 134, 134, 148, 166, 172, 174, 176, 176, 190, 208, 208, 219, 219, 219, 221], "ζ = 1/4*": [26, 28, 41, 45, 52, 55, 67, 75, 78, 130, 131, 145, 166, 170, 173, 177, 180, 187, 210, 211, 216, 218, 224, 225], "ζ = 1/2*": [35, 41, 43, 53, 60, 64, 71, 73, 96, 119, 124, 139, 164, 172, 174, 178, 183, 186, 212, 214, 215, 217, 228, 231], "ζ = 3/4*": [36, 39, 43, 54, 57, 59, 62, 66, 101, 112, 129, 138, 169, 172, 175, 178, 184, 185, 211, 213, 219, 222, 227, 231], "ζ = 1": [34, 34, 41, 50, 50, 56, 56, 63, 95, 109, 139, 139, 173, 176, 176, 176, 184, 185, 210, 210, 222, 222, 226, 232]}, "(ζ, ζ, 0)": {"ζ = 0": [0, 0, 0, 38, 38, 53, 75, 76, 76, 134, 134, 148, 166, 172, 174, 176, 176, 190, 208, 208, 219, 219, 219, 221], "ζ = 1/8*": [19, 20, 36, 39, 45, 54, 70, 75, 77, 132, 133, 146, 167, 170, 172, 178, 179, 188, 209, 210, 218, 219, 220, 224], "ζ = 1/4*": [32, 36, 40, 40, 56, 63, 71, 73, 75, 128, 130, 143, 166, 170, 173, 179, 181, 188, 209, 212, 217, 219, 221, 227], "ζ = 3/8*": [34, 38, 40, 42, 54, 55, 63, 72, 100, 125, 130, 139, 166, 171, 174, 178, 183, 190, 209, 210, 218, 221, 222, 226], "ζ = 1/2": [32, 37, 38, 43, 44, 50, 66, 71, 113, 121, 131, 134, 166, 173, 174, 176, 185, 192, 208, 210, 218, 222, 223, 224]}, "(0, 0, ζ)": {"ζ = 0": [0, 0, 0, 38, 38, 53, 75, 76, 76, 134, 134, 148, 166, 172, 174, 176, 176, 190, 208, 208, 219, 219, 219, 221], "ζ = 1/4*": [14, 14, 27, 39, 39, 52, 73, 73, 73, 135, 135, 144, 167, 171, 176, 176, 177, 191, 208, 208, 219, 219, 220, 222], "ζ = 1/2*": [25, 25, 41, 41, 43, 58, 68, 68, 70, 134, 137, 137, 168, 172, 176, 176, 181, 190, 209, 209, 220, 220, 222, 226], "ζ = 3/4*": [32, 32, 42, 46, 46, 61, 61, 65, 80, 120, 138, 138, 171, 175, 176, 176, 183, 187, 210, 210, 222, 222, 225, 231], "ζ = 1": [34, 34, 41, 50, 50, 56, 56, 63, 95, 109, 139, 139, 173, 176, 176, 176, 184, 185, 210, 210, 222, 222, 226, 232]}}, "density_of_states": {"bin_width_cm-1": 20, "percent_of_modes": [0, 9, 14, 11, 2, 3, 11, 1, 17, 8, 14, 11]}, "mean_frequency_cm-1": 136, "mean_frequency_by_element_cm-1": {"Ag": 80, "Cu": 115, "Zn": 144, "Sn": 136, "Se": 153}, "debye_temperature_of_the_mean_frequency_K": 261, "widest_gap_cm-1": 16, "branch_groups": [{"branches": 12, "range_cm-1": [0, 148], "kinetic_energy_percent": {"Se": 34, "Ag": 22, "Cu": 17, "Sn": 14, "Zn": 13}}, {"branches": 6, "range_cm-1": [164, 193], "kinetic_energy_percent": {"Se": 75, "Cu": 16}}, {"branches": 6, "range_cm-1": [208, 232], "kinetic_energy_percent": {"Se": 57, "Zn": 21, "Sn": 21}}], "zero_point_energy_meV_per_atom": 25.3, "vibrational_free_energy_meV_per_atom": {"50 K": 24, "100 K": 18, "200 K": -8, "298 K": -44, "600 K": -200, "1000 K": -467}, "vibrational_entropy_J_per_K_mol_atoms": {"50 K": 7.2, "100 K": 16.8, "200 K": 31.1, "298 K": 40.4, "600 K": 57.4, "1000 K": 70.1}, "isochoric_heat_capacity_J_per_K_mol_atoms": {"50 K": 10.1, "100 K": 17.8, "200 K": 22.7, "298 K": 23.9, "600 K": 24.7, "1000 K": 24.8}, "isochoric_specific_heat_at_298_K_J_per_g_K": 0.284, "mean_on_site_force_constant_N_per_m": {"Ag": 58, "Cu": 61, "Zn": 98, "Sn": 172, "Se": 128}, "rms_displacement_along_one_axis_at_298_K_Å": {"Ag": 0.169, "Cu": 0.146, "Zn": 0.127, "Sn": 0.107, "Se": 0.116}, "rms_displacement_along_one_axis_at_0_K_Å": {"Ag": 0.054, "Cu": 0.056, "Zn": 0.05, "Sn": 0.04, "Se": 0.045}, "rms_displacement_by_axis_at_298_K_Å": {"Ag": {"c": 0.174, "perpendicular to c": 0.167}, "Cu": {"c": 0.144, "perpendicular to c": 0.147}, "Zn": {"c": 0.12, "perpendicular to c": 0.13}, "Sn": {"c": 0.107, "perpendicular to c": 0.106}, "Se": {"c": 0.118, "perpendicular to c": 0.115}}}, "structure": {"cell": {"a": 5.804, "c": 11.531}, "sites": [["Ag", "2a", 0, 0, 0], ["Cu", "2c", 0, 0.5, 0.25], ["Zn", "2b", 0, 0, 0.5], ["Sn", "2d", 0, 0.5, 0.75], ["Se", "8g", 0.2257, 0.2497, 0.3727]], "relaxed_in": "r²SCAN+rVV10", "starting_structure": "a calculated one from the Open Quantum Materials Database"}, "ground_state": {"method": "r²SCAN+rVV10", "program": "dft", "energy_above_hull_meV_per_atom": 21, "magnetic_order": "none"}, "notes_on_the_results": {"notes": ["With so small a gap the electrons are smeared by 0.15 eV, as a metal's are, which can put some of them across it.", "The zone's boundary is listed only where a wave doubles the cell. The softest mode there has 55% of its kinetic energy on Ag and 35% on Se, and moves the atoms mostly perpendicular to c. Ag moves furthest."]}, "run_times": {"this_property": ["r²SCAN+rVV10 single point, 59 runs: from 19 s (8 atoms, 576 k-points) to 97 s (16 atoms, 288 k-points) on 16 vCPUs (AMD EPYC), summing to 67 min.", "phonopy, phonon spectrum and thermal properties from given force constants (8 atoms): 1 s on 4 vCPUs (AMD EPYC).", "phonopy, phonon density of states from given force constants (8 atoms): 1 s on 4 vCPUs (AMD EPYC).", "phonopy, phonon dispersion from given force constants (8 atoms): 2 s on 4 vCPUs (AMD EPYC).", "Together these used 18 vCPU-hours."]}}